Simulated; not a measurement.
{"formula": "MnPSe3", "space_group": "R-3", "property": "cell", "units": {"volume": "Å³ per atom", "a": "Å", "c": "Å"}, "notes": ["A calculated cell leaves out zero-point and thermal expansion, unless its method names them.", "The starting structure is a calculated one from the Materials Project, with 10 atoms in the primitive cell.", "The ground states with a U are in PBE+U (U = 3.9 eV on Mn).", "Each ground state has the lowest of a few collinear magnetic orders, which needn't be the real crystal's.", "A method without structure_from relaxed the crystal itself. Its time sums all of its runs on this crystal, with any search of magnetic orders. A method with structure_from starts from that ground state, whose runs its time leaves out, and so does one with relaxed_again_from, which then relaxes the crystal by its own method. Runs on elements and free atoms, which many crystals share, are mostly left out too. Machines differ, so like runs' times can differ severalfold. K-points are counted before symmetry."], "caution": "Some of these results are doubtful; see the notes after them.", "calculated": {"the local density approximation": [{"method": "LDA", "program": "our DFT code", "notes": ["The ground state's runs didn't search the filling of the open d or f shell, so a state of lower energy, perhaps with a gap, may have been missed."], "values": {"volume": 19.33}, "magnetic_order": "antiferromagnetic", "vCPU_hours": 8.3, "longest_run": "Our DFT code, LDA single point with band energies (40 atoms, 128 k-points, bands at 196 k-points, spin-polarised): 4.6 min on 16 vCPUs (Intel Xeon)", "notes_on_the_results": {"notes": ["Its relaxed structure has space group P-1."]}}], "GGAs": [{"method": "BLYP", "program": "our DFT code", "caution": "Some of these results are doubtful; see the notes after them.", "values": {"volume": 48.76, "a": 6.558, "c": 39.28}, "magnetic_order": "antiferromagnetic", "vCPU_hours": 1.7, "longest_run": "Our DFT code, BLYP relaxation (10 atoms, 196 k-points, spin-polarised, 28 steps): 1.9 min on 16 vCPUs (AMD EPYC)"}, {"method": "PBE", "program": "VASP 6.6.1", "values": {"volume": 27.1, "a": 6.392, "c": 22.97}, "magnetic_order": "antiferromagnetic"}, {"method": "PBE", "program": "our DFT code", "values": {"volume": 26.99, "a": 6.39, "c": 22.892}, "magnetic_order": "antiferromagnetic", "vCPU_hours": 1.2, "longest_run": "Our DFT code, PBE relaxation (10 atoms, 196 k-points, spin-polarised, 9 steps): 33 s on 16 vCPUs (AMD EPYC)"}, {"method": "PBEsol", "program": "our DFT code", "values": {"volume": 22.79, "a": 6.27, "c": 20.085}, "magnetic_order": "antiferromagnetic, undecided", "vCPU_hours": 1.3, "longest_run": "Our DFT code, PBEsol single point (20 atoms, 100 k-points, spin-polarised, light settings): 42 s on 16 vCPUs (AMD EPYC)"}, {"method": "PBEsol", "program": "VASP 6.6.1", "values": {"volume": 22.82, "a": 6.273, "c": 20.093}, "magnetic_order": "antiferromagnetic, undecided"}, {"method": "revPBE", "program": "our DFT code", "caution": "Some of these results are doubtful; see the notes after them.", "values": {"volume": 34.49, "a": 6.463, "c": 28.602}, "magnetic_order": "antiferromagnetic", "vCPU_hours": 0.91, "longest_run": "Our DFT code, revPBE relaxation (10 atoms, 196 k-points, spin-polarised, 15 steps): 50 s on 16 vCPUs (Intel Xeon)"}, {"method": "RPBE", "program": "our DFT code", "caution": "Some of these results are doubtful; see the notes after them.", "values": {"volume": 31.74, "a": 6.487, "c": 26.13}, "magnetic_order": "antiferromagnetic", "vCPU_hours": 1.1, "longest_run": "Our DFT code, RPBE single point (20 atoms, 100 k-points, spin-polarised, light settings): 30 s on 16 vCPUs (AMD EPYC)"}], "GGAs with dispersion forces": [{"method": "BEEF-vdW", "program": "VASP 6.6.1", "values": {"volume": 26.01, "a": 6.466, "c": 21.551}, "magnetic_order": "antiferromagnetic"}, {"method": "optB86b-vdW", "program": "VASP 6.6.1", "values": {"volume": 22.99, "a": 6.344, "c": 19.79}, "magnetic_order": "antiferromagnetic"}, {"method": "optB88-vdW", "program": "VASP 6.6.1", "values": {"volume": 23.55, "a": 6.393, "c": 19.96}, "magnetic_order": "antiferromagnetic"}, {"method": "PBE+D3", "program": "our DFT code", "caution": "Some of these results are doubtful; see the notes after them.", "values": {"volume": 22.15, "a": 6.285, "c": 19.427}, "magnetic_order": "antiferromagnetic, undecided", "vCPU_hours": 1.3, "longest_run": "Our DFT code, PBE+D3 relaxation (10 atoms, 196 k-points, spin-polarised, 9 steps): 52 s on 16 vCPUs (AMD EPYC)"}, {"method": "rev-vdW-DF2", "program": "VASP 6.6.1", "values": {"volume": 23.0, "a": 6.349, "c": 19.764}, "magnetic_order": "antiferromagnetic"}, {"method": "revPBE+D3", "program": "our DFT code", "caution": "Some of these results are doubtful; see the notes after them.", "values": {"volume": 21.25, "a": 6.243, "c": 18.887}, "magnetic_order": "antiferromagnetic, undecided", "vCPU_hours": 1.6, "longest_run": "Our DFT code, revPBE+D3 relaxation (10 atoms, 80 k-points, spin-polarised, 7 steps): 46 s on 16 vCPUs (AMD EPYC)"}, {"method": "rVV10", "program": "VASP 6.6.1", "values": {"volume": 23.78, "a": 6.434, "c": 19.901}, "magnetic_order": "antiferromagnetic"}, {"method": "vdW-DF-cx", "program": "VASP 6.6.1", "values": {"volume": 22.55, "a": 6.31, "c": 19.616}, "magnetic_order": "antiferromagnetic"}, {"method": "vdW-DF2", "program": "VASP 6.6.1", "values": {"volume": 26.19, "a": 6.604, "c": 20.805}, "magnetic_order": "antiferromagnetic"}, {"method": "vdW-DF3-opt2", "program": "VASP 6.6.1", "values": {"volume": 22.72, "a": 6.335, "c": 19.611}, "magnetic_order": "antiferromagnetic"}], "meta-GGAs": [{"method": "LAK", "program": "VASP 6.6.1", "values": {"volume": 25.36, "a": 6.49, "c": 20.852}, "magnetic_order": "antiferromagnetic"}, {"method": "MS2", "program": "VASP 6.6.1", "values": {"volume": 24.88, "a": 6.358, "c": 21.317}, "magnetic_order": "antiferromagnetic"}, {"method": "revTPSS", "program": "VASP 6.6.1", "caution": "Some of these results are doubtful; see the notes after them.", "values": {"volume": 29.73, "a": 6.344, "c": 25.597}, "magnetic_order": "antiferromagnetic"}, {"method": "r²SCAN", "program": "our DFT code", "values": {"volume": 24.7, "a": 6.389, "c": 20.961}, "magnetic_order": "antiferromagnetic", "vCPU_hours": 0.72, "longest_run": "Our DFT code, r²SCAN relaxation (10 atoms, 81 k-points, spin-polarised, 8 steps): 19 s on 16 vCPUs (AMD EPYC)"}, {"method": "r²SCAN", "program": "VASP 6.6.1", "values": {"volume": 24.69, "a": 6.387, "c": 20.963}, "magnetic_order": "antiferromagnetic"}, {"method": "r²SCAN", "program": "ABINIT 10.8.3", "values": {"volume": 24.7, "a": 6.387, "c": 20.977}, "magnetic_order": "antiferromagnetic"}, {"method": "r²SCAN+D3", "program": "our DFT code", "caution": "Some of these results are doubtful; see the notes after them.", "values": {"volume": 23.24, "a": 6.344, "c": 20.005}, "magnetic_order": "antiferromagnetic", "vCPU_hours": 0.77, "longest_run": "Our DFT code, r²SCAN+D3 single point (20 atoms, 32 k-points, spin-polarised, light settings): 24 s on 16 vCPUs (AMD EPYC)"}, {"method": "r²SCAN+D4", "program": "our DFT code", "values": {"volume": 23.56, "a": 6.356, "c": 20.201}, "magnetic_order": "antiferromagnetic", "vCPU_hours": 0.79, "longest_run": "Our DFT code, r²SCAN+D4 single point with band energies (10 atoms, 196 k-points, bands at 65 k-points, spin-polarised): 19 s on 16 vCPUs (AMD EPYC)"}, {"method": "r²SCAN+rVV10", "program": "our DFT code", "values": {"volume": 23.39, "a": 6.354, "c": 20.072}, "magnetic_order": "antiferromagnetic", "vCPU_hours": 0.84, "longest_run": "Our DFT code, r²SCAN+rVV10 single point with band energies (10 atoms, 196 k-points, bands at 65 k-points, spin-polarised): 22 s on 16 vCPUs (AMD EPYC)"}, {"method": "SCAN", "program": "VASP 6.6.1", "values": {"volume": 24.24, "a": 6.369, "c": 20.696}, "magnetic_order": "antiferromagnetic"}], "functionals with a Hubbard U": [{"method": "PBE+U", "program": "our DFT code", "values": {"volume": 27.98, "a": 6.469, "c": 23.158}, "magnetic_order": "antiferromagnetic", "vCPU_hours": 0.81, "longest_run": "Our DFT code, PBE+U relaxation (10 atoms, 50 k-points, spin-polarised, 10 steps): 40 s on 4 vCPUs (AMD EPYC)"}], "hybrid functionals": [{"method": "B3LYP", "program": "our DFT code", "caution": "Some of these results are doubtful; see the notes after them.", "values": {"volume": 42.22, "a": 6.53, "c": 34.298}, "magnetic_order": "antiferromagnetic", "vCPU_hours": 4.8, "longest_run": "Our DFT code, B3LYP relaxation (10 atoms, 25 k-points, spin-polarised, 22 steps): 4.8 min on 16 vCPUs (AMD EPYC)"}, {"method": "HSE06", "program": "our DFT code", "values": {"volume": 26.75, "a": 6.406, "c": 22.587}, "magnetic_order": "antiferromagnetic", "vCPU_hours": 3.0, "longest_run": "Our DFT code, HSE06 single point (10 atoms, 25 k-points, spin-polarised): 93 s on 16 vCPUs (AMD EPYC)"}, {"method": "HSE06+D3", "program": "our DFT code", "caution": "Some of these results are doubtful; see the notes after them.", "values": {"volume": 22.17, "a": 6.289, "c": 19.415}, "magnetic_order": "antiferromagnetic", "vCPU_hours": 2.7, "longest_run": "Our DFT code, HSE06+D3 relaxation (10 atoms, 25 k-points, spin-polarised, 7 steps): 92 s on 16 vCPUs (AMD EPYC)"}, {"method": "HSEsol", "program": "our DFT code", "values": {"volume": 23.93, "a": 6.328, "c": 20.696}, "magnetic_order": "antiferromagnetic", "vCPU_hours": 7.2, "longest_run": "Our DFT code, HSEsol relaxation (10 atoms, 25 k-points, spin-polarised, 7 steps): 8.9 min on 16 vCPUs (AMD EPYC)"}, {"method": "PBE0", "program": "our DFT code", "values": {"volume": 26.79, "a": 6.405, "c": 22.621}, "magnetic_order": "antiferromagnetic", "vCPU_hours": 3.7, "longest_run": "Our DFT code, PBE0 single point (10 atoms, 25 k-points, spin-polarised): 2.4 min on 16 vCPUs (AMD EPYC)"}, {"method": "r²SCAN0", "program": "our DFT code", "values": {"volume": 25.0, "a": 6.406, "c": 21.1}, "magnetic_order": "antiferromagnetic", "vCPU_hours": 2.9, "longest_run": "Our DFT code, r²SCAN0 single point (10 atoms, 25 k-points, spin-polarised): 1.7 min on 16 vCPUs (AMD EPYC)"}, {"method": "r²SCANh", "program": "our DFT code", "values": {"volume": 24.81, "a": 6.397, "c": 20.998}, "magnetic_order": "antiferromagnetic", "vCPU_hours": 2.7, "longest_run": "Our DFT code, r²SCANh single point with band energies (10 atoms, 32 k-points, bands at 4 k-points, spin-polarised): 94 s on 16 vCPUs (Intel Xeon)"}]}, "without_a_value": [{"methods": ["AM05 in VASP"], "why": "It gave no result. The electrons did not reach self-consistency."}, {"methods": ["r²SCAN-L in VASP"], "why": "Our set-up doesn't run it."}, {"methods": ["OFR2 in VASP"], "why": "It gave no result. The electrons settled in another state when the bands were calculated."}], "notes_on_the_results": {"notes_on_several_methods": [{"methods": ["BLYP", "revPBE", "RPBE", "revTPSS", "B3LYP"], "note": "Its relaxation moved far from the starting structure, so its bonding may differ from the real crystal's."}, {"methods": ["BLYP", "revPBE", "RPBE", "revTPSS", "B3LYP"], "note": "Its layers, chains or molecules are all but unbound in this functional, so its volume probably depends on where the relaxation stopped."}, {"methods": ["PBE+D3", "revPBE+D3", "r²SCAN+D3", "HSE06+D3"], "note": "D3's coefficients change steeply with this crystal's size, which may have given it a false cell, energy, modulus or magnetic order."}]}}